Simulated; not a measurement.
{"formula": "C30H32Cl2Cu2N6O2S2", "space_group": "C2/m", "property": "band gap under pressure", "method": {"name": "r²SCAN+rVV10, from cells of slightly less and more volume with the shape and atoms relaxed, at 0 K", "program": "dft", "known_error": "In our tests of r²SCAN on nine mostly stiff crystals without moments, the gap's dE/d ln V was on average 1.0 eV from the measured one and its dE/dP 7 meV per GPa, though a soft crystal's error per GPa can be many times that."}, "notes": ["Its molecules, chains or layers are only weakly bound to one another, so the modulus, and any slope per GPa, is rough.", "The remaining notes are on the crystal's structure and ground state.", "r²SCAN binds monovalent Cu in halides too weakly against divalent Cu and the metal, by 0.3 to 0.5 eV for each Cu atom in our tests against measurement. So it makes the real CuCl, CuBr and CuI unstable, and halides with less Cu too stable.", "r²SCAN+rVV10 puts Cu's and Ag's filled d levels too high, so such a compound's gap is typically 0.6 to 1.1 eV too narrow, and can close."], "caution": "Some of these results are doubtful; see the notes after them.", "values": {"gap_slope_with_pressure_meV_per_GPa": -8.4, "gap_slope_with_log_volume_eV": 0.11, "least_direct_gap_slope_with_log_volume_eV": 0.16, "hydrostatic_bulk_modulus_GPa": 13.4}, "structure": {"cell": {"a": 10.526, "b": 15.077, "c": 10.632, "beta": 119.71}, "sites": [["N", "4g", 0, 0.1871, 0], ["N", "8j", 0.011, 0.3275, 0.6623], ["H", "8j", 0.1168, 0.2271, 0.4726], ["H", "8j", 0.1026, 0.0796, 0.6486], ["H", "8j", 0.1293, 0.1394, 0.2827], ["H", "8j", 0.1345, 0.3438, 1.0194], ["H", "8j", 0.1397, 0.4192, 0.8178], ["H", "8j", 0.1527, 0.0798, 0.9209], ["H", "8j", 0.1959, 0.0851, 0.5443], ["H", "8j", 0.258, 0.1507, 0.7048], ["Cu", "4h", 0, 0.3969, 0.5], ["C", "4g", 0, 0.0927, 0], ["C", "8j", 0.0032, 0.2334, 0.8874], ["C", "8j", 0.0605, 0.2497, 0.3612], ["C", "8j", 0.0676, 0.2009, 0.2549], ["C", "8j", 0.079, 0.3137, 0.913], ["C", "8j", 0.0806, 0.3574, 0.7998], ["C", "8j", 0.0841, 0.0459, 0.9546], ["C", "8j", 0.2073, 0.0882, 0.652], ["O", "4i", 0.3313, 0, 0.8997], ["S", "4i", 0.3288, 0, 0.7577], ["Cl", "4i", 0.3027, 0, 0.3897]], "relaxed_in": "r²SCAN+rVV10", "starting_structure": "a measured one from the Crystallography Open Database"}, "ground_state": {"method": "r²SCAN+rVV10", "program": "dft", "energy_above_hull_meV_per_atom": 230, "band_gap_eV": 1.39, "magnetic_order": "none"}, "notes_on_the_results": {"notes": ["With 2% less and more volume (steps of 0.02 in ln V), and the shape and atoms relaxed, the pressure changes by +0.29 and −0.24 GPa, which is a bulk modulus of 13.4 GPa. Each 1% of volume changes a by 0.74%, b by 0.03% and c by 0.11%, and the angles too.", "The r²SCAN+rVV10 gap changes by −4 meV when squeezed and by 0 meV when stretched, so dE/d ln V is 0.11 eV and dE/dP is −8.4 meV per GPa. The two sides differ, so that slope is rough.", "The least direct gap changes by −4 meV when squeezed and by +2 meV when stretched, so its dE/d ln V is 0.16 eV and its dE/dP is −12.2 meV per GPa.", "A slope of under 1 eV in the volume is within the method's error, so even its sign is unsure."]}, "run_times": {"this_property": ["r²SCAN+rVV10 relaxation in a fixed cell, 7 runs (76 atoms, 63 k-points): from 51 s (2 steps) to 3.2 min (10 steps) on 16 vCPUs (Intel Xeon), summing to 16 min.", "r²SCAN+rVV10 single point with band energies, 3 runs (76 atoms, 16 k-points): from 25 s (bands at 32 k-points) to 40 s (bands at 37 k-points) on 16 vCPUs (Intel Xeon), summing to 91 s.", "Together these used 4.8 vCPU-hours."]}}